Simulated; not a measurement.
{"formula": "DyTc2", "space_group": "P6_3/mmc", "property": "optical response and colour of a metal", "method": {"name": "r²SCAN", "program": "our DFT code", "known_error": "In our tests on 21 metals, its reflectance near 633 nm missed the measured one by 4 percentage points in the median, but by 19 to 28 in copper, TiN and AuAl₂, and in an earlier test by 38 in VN."}, "notes": ["The spectrum is that of independent particles, without local fields or spin–orbit coupling. The free electrons' damping isn't calculated, but taken as 0.1 eV. The transitions between bands are smeared by 0.1 eV, and their lifetimes, which would smooth peaks and dips, are left out.", "A reflectance is a flat surface's at normal incidence, and the colour is that of its mirror reflection in daylight. They and ε are means over polarisations. The film is free-standing and has that mean ε, and the sunlight is AM1.5G. The sphere is far smaller than the wavelength, and a value for a range is a mean over photon energy.", "The 4f electrons of Dy are held in the core, so every transition from or to them is missing.", "The lowest plasmon is taken as the first energy at which ε₁ rises through zero with an ε₂ under 2, or under 5 if that zero is sharp. The strongest peak of energy loss can lie far higher. Over 8 eV ε₁ often grazes zero, so the plasmon can be many eV wide, and another zero could have counted. Its energy hasn't been tested against measurement.", "The remaining notes are on the crystal's structure and ground state.", "Dy is calculated as trivalent, with its 4f electrons held in the core, so their moment and levels are left out. Its PAW file is pslibrary's, regenerated with an added f projector that was set by agreement with VASP."], "structure": {"cell": {"a": 5.349, "c": 8.81}, "sites": [["Dy", "4f", "1/3", "2/3", 0.0625], ["Tc", "2a", 0, 0, 0], ["Tc", "6h", 0.8288, 0.6576, 0.25]], "relaxed_in": "r²SCAN", "starting_structure": "a calculated one from the Materials Project"}, "values": {"unscreened_plasma_energy_of_free_electrons_eV": 3.99, "least_unscreened_plasma_energy_over_polarisations_eV": 3.85, "polarisation_of_plasmon_and_onset": "none, as they are those of the mean ε", "lowest_plasmon_eV": 10.27, "interband_onset_eV": null, "reflectance_percent": {"450 nm": 62, "550 nm": 63, "633 nm": 65, "650 nm": 65}, "permittivity_at_633_nm": {"ε1": -7.6, "ε2": 30}, "interband_ε2": {"0.5 eV": 107, "0.75 eV": 89, "1 eV": 66, "1.25 eV": 50, "1.5 eV": 42, "2 eV": 29, "3 eV": 18, "5 eV": 7.9}, "plasmonic_quality_−ε1/ε2_at_633_nm": 0.26, "colour_CIELAB": {"L*": 84, "a*": 1, "b*": 2, "C*": 2}, "sunlight_absorbed_by_an_opaque_piece_percent": 32, "daylight_through_a_10_nm_film_percent": 15, "width_of_hyperbolic_range_eV": 0.0, "absorption_of_a_small_sphere_in_water_um2_per_um3": {"400 to 700 nm": 11, "700 to 1350 nm": 3.1}, "mean_interband_ε2_from_800_to_2500_nm": 68}, "ground_state": {"method": "r²SCAN", "program": "our DFT code", "energy_above_hull_meV_per_atom": 0, "magnetic_order_without_4f_moments": "none"}, "notes_on_the_results": {"notes": ["The free electrons' plasma energy is 3.99 eV (4.1 across c and 3.8 along c). With the transitions between bands, the lowest plasmon lies at 10.27 eV, where the mean ε₁ rises through zero and ε₂, with the free electrons' part, is 1.2.", "The mean ε₂ of the transitions between bands is already over 1 at 0.3 eV, the lowest energy that is looked at, so no onset is given. A clear window, in which it stays under 1 just above the plasmon, is looked for only where the plasmon lies under 5 eV.", "At 633 nm, depending on the polarisation, it reflects 66% across c and 62% along c, a contrast of 4 points.", "The absorption of a small sphere of it in water has no strong, clear peak between 0.5 and 5 eV, but rises to 61 μm² per μm³ by 5 eV. The sphere's plasmon needs ε₁ near −3.5 and a small ε₂.", "From 0.63 eV to 0.74 eV, ε₁ is negative for one polarisation and positive for another. But to count as hyperbolic it has to be larger in size than ε₂ in both, and no such range is 0.05 eV wide. Within that stretch it comes nearest at 0.68 eV, where ε is −19 + 100i across c and 3.2 + 99i along c."]}, "run_times": {"this_property": ["Our DFT code, r²SCAN single point with independent-particle optics (12 atoms, 320 k-points, 124 empty bands): 56 min on 4 vCPUs (AMD EPYC)."]}}